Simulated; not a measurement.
{"formula": "Na4Sc3CrO8", "space_group": "R-3m", "property": "magnetic ground state among collinear orders", "method": {"name": "r²SCAN+U (U = 1 eV on Cr)", "program": "dft", "known_error": "On oxides and halides with a U in our tests, it told rightly whether a magnet has a net moment or is an antiferromagnet in 158 of 184, missed measured ordered moments by 0.3 μB on average, and gave an order to 10 of 11 that really have none. Its competing phases and elements may have used any of our builds. Put on one zero, their energies agreed within 0.13 meV per atom in nine of ten, but about one magnetic run in fifty ended in another state."}, "notes": ["The moments are spins alone, and a site's is that within a sphere whose radius is about 0.4 of its atom's shortest bond.", "In our tests on oxides, the gap in r²SCAN with a U missed measured ones by 0.5 eV on average, and was about as often too wide as too narrow."], "caution": "Some of these results are doubtful; see the notes after them.", "structure": {"cell": {"a": 6.221, "c": 16.14}, "sites": [["Na", "3a", 0, 0, 0], ["Na", "9e", 0.5, 0, 0], ["Sc", "9d", 0.5, 0, 0.5], ["Cr", "3b", 0, 0, 0.5], ["O", "6c", 0, 0, 0.235], ["O", "18h", 0.1623, 0.8377, 0.5677]], "relaxed_in": "r²SCAN+U (U = 1 eV on Cr)", "starting_structure": "a calculated one from the Alexandria database"}, "values": {"magnetic_order": "antiferromagnetic", "kind_of_order_is_decided_in_this_method": true, "net_moment_μB_per_formula_unit": 0.0, "site_moments_μB": {"Cr": [2.5, -2.5]}, "list_of_orders": [{"order": "the ground state's order (spins opposed in 2/3 of the Cr–Cr pairs at 6.22 Å and 2/3 at 6.47 Å)", "energy_meV_per_magnetic_atom": -1.3}, {"order": "spins opposed in 2/3 of the Cr–Cr pairs at 6.22 Å and 1/3 at 6.47 Å", "energy_meV_per_magnetic_atom": -1.2}, {"order": "spins opposed in none of the Cr–Cr pairs at 6.22 Å and all at 6.47 Å", "energy_meV_per_magnetic_atom": -0.3}, {"order": "parallel spins", "energy_meV_per_magnetic_atom": 0}]}, "ground_state": {"method": "r²SCAN+U", "program": "dft", "energy_above_hull_meV_per_atom": 18}, "notes_on_the_results": {"notes": ["By their coarse meshes of k-points, the list's energies can be several meV off.", "Spins are opposed in 2/3 of the Cr–Cr pairs at 6.22 Å and in 2/3 at 6.47 Å. The spins form alternating (012) layers, 4.5 Å apart. With its spins parallel, the net moment is 3.00 μB per formula unit, which counts the spin outside the spheres too.", "This is the lowest state found from five collinear starts. The list's distances and energies, per Cr, are from rougher runs with fewer k-points, on the structure relaxed from parallel spins. With the full k-points, and relaxed only where that promised a gain, this state lies 1.3 meV per Cr below parallel spins. Relaxing this order promised next to no gain, so its structure is the one to which the parallel start relaxed. The list leaves out the state without moments, which lies at +3214."]}}